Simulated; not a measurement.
{"formula": "Mn2RhPt", "space_group": "P4/mmm", "property": "optical response and colour of a metal", "method": {"name": "r²SCAN", "program": "dft", "known_error": "In our tests on 21 metals, its reflectance near 633 nm missed the measured one by 4 percentage points in the median, but by 19 to 28 in copper, TiN and AuAl₂, and in an earlier test by 38 in VN."}, "notes": ["The spectrum is that of independent particles, without local fields or spin–orbit coupling. The free electrons' damping isn't calculated, but taken as 0.1 eV. The transitions between bands are smeared by 0.1 eV, and their lifetimes, which would smooth peaks and dips, are left out.", "A reflectance is a flat surface's at normal incidence, and the colour is that of its mirror reflection in daylight. They and ε are means over polarisations. The film is free-standing and has that mean ε, and the sunlight is AM1.5G. The sphere is far smaller than the wavelength, and a value for a range is a mean over photon energy.", "These are the figures of the magnetic order that is given, and can change much with that order. The plasma energy and colour can be far off if the moments are false.", "The lowest plasmon is taken as the first energy at which ε₁ rises through zero with an ε₂ under 2, or under 5 if that zero is sharp. The strongest peak of energy loss can lie far higher. Over 8 eV ε₁ often grazes zero, so the plasmon can be many eV wide, and another zero could have counted. Its energy hasn't been tested against measurement.", "The remaining notes are on the crystal's structure and ground state.", "r²SCAN can give a metal moments that are too large, or that the real one lacks, and can choose the wrong order.", "r²SCAN's large moments on Mn made several metals' volumes over 5% too large in our tests."], "caution": "The crystal's structure or ground state is in some doubt; see the notes after the results.", "structure": {"cell": {"a": 3.955, "c": 3.633}, "sites": [["Mn", "2e", 0, 0.5, 0.5], ["Rh", "1a", 0, 0, 0], ["Pt", "1c", 0.5, 0.5, 0]], "relaxed_in": "r²SCAN", "starting_structure": "a calculated one from the Open Quantum Materials Database"}, "values": {"unscreened_plasma_energy_of_free_electrons_eV": 4.13, "least_unscreened_plasma_energy_over_polarisations_eV": 3.45, "polarisation_of_plasmon_and_onset": "across c", "lowest_plasmon_eV": 21.8, "interband_onset_eV": null, "reflectance_percent": {"450 nm": 65, "550 nm": 64, "633 nm": 61, "650 nm": 60}, "permittivity_at_633_nm": {"ε1": 15, "ε2": 42}, "interband_ε2": {"0.5 eV": 37, "0.75 eV": 29, "1 eV": 24, "1.25 eV": 24, "1.5 eV": 25, "2 eV": 41, "3 eV": 21, "5 eV": 5.8}, "colour_CIELAB": {"L*": 84, "a*": -2, "b*": -1, "C*": 3}, "sunlight_absorbed_by_an_opaque_piece_percent": 40, "daylight_through_a_10_nm_film_percent": 9, "width_of_hyperbolic_range_eV": 0.0, "absorption_of_a_small_sphere_in_water_um2_per_um3": {"400 to 700 nm": 8.3, "700 to 1350 nm": 3.6}, "mean_interband_ε2_from_800_to_2500_nm": 27}, "ground_state": {"method": "r²SCAN", "program": "dft", "energy_above_hull_meV_per_atom": 1, "magnetic_order": "antiferromagnetic"}, "notes_on_the_results": {"notes": ["The free electrons' plasma energy is 4.13 eV (4.4 across c and 3.5 along c). The plasmon is given for light polarised across c, where the crystal conducts best. That polarisation's ε₁ first rises through zero at 1.00 eV, but with an ε₂ of 28 that is too damped to count as a plasmon. The lowest zero that is sharp, or has little loss, is the plasmon at 21.80 eV.", "Up to 8 eV, the mean ε₂ of the transitions between bands has a local peak of 41 at 2.1 eV. For light polarised across c, the ε₂ of the transitions between bands is already over 1 at 0.3 eV, the lowest energy that is looked at, so no onset is given. A clear window, in which it stays under 1 just above the plasmon, is looked for only where the plasmon lies under 5 eV.", "At 633 nm, depending on the polarisation, it reflects 58% across c and 66% along c, a contrast of 8 points.", "The absorption of a small sphere of it in water has no strong, clear peak between 0.5 and 5 eV, but rises to 90 μm² per μm³ by 5 eV. The sphere's plasmon needs ε₁ near −3.5 and a small ε₂.", "From 0.67 eV to 1.00 eV, ε₁ is negative for one polarisation and positive for another, and that is the widest of several such stretches. But to count as hyperbolic it has to be larger in size than ε₂ in both, and no such range is 0.05 eV wide. Within that stretch it comes nearest at 0.76 eV, where ε is −12 + 37i across c and 7.5 + 23i along c.", "The remaining notes are on the crystal's structure and ground state.", "The crystal's relaxation moved far from the starting structure."]}, "run_times": {"this_property": ["r²SCAN single point with independent-particle optics (4 atoms, 3,600 k-points, 900-point k-mesh for the optics, 72 bands, k·p interpolation between the k-points, spin-polarised): 51 s on 16 vCPUs (Intel Xeon)."]}}